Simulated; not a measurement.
{"formula": "Cu3HfTe4", "space_group": "P-43m", "property": "orbital make-up of the electronic states", "method": {"name": "r²SCAN+rVV10, with Löwdin's projections of the states", "program": "our DFT code", "known_error": "In our tests on 61 crystals, our DFT code and VASP agreed within 0.05 eV on a centre and 1 point on a share nine times in ten, but another choice of orbitals often changes a share by 10 to 60% of itself, and typically moves a centre by 0.1 eV, or by 0.3 for an early metal's d and 0.7 for a metal's p."}, "notes": ["Our DFT code projects the states on free atoms' orbitals, made orthogonal by Löwdin's method, and our own script averages over energy, so counts and shares are approximate.", "A shell's centre is the mean energy of the middle 80% of its filled states, over all its element's atoms, and its marks are the means around their 10% and 90% points. Its count includes its share of the bonds, so a formally empty shell has one too.", "Energies are from the Fermi level, and states are counted down to −12 eV, or −17 for Hf 5d, Te 5s and Te 5p. A shell may have gaps between its marks, so its centre is a mean and needn't be a level. Weight in a distant band can pull a mark far out, and the centre too.", "Densities of states are of both spins, and are converged to about 5%, except beside narrow peaks and in dips. Those at the Fermi level are averaged over about 0.1 eV, so beside a steep edge they take in its tail.", "The rest of the states lies in shells that aren't named, such as most elements' outer s, or in no orbital, as between the atoms. Most metals' empty p shells aren't projected on, so their neighbours' counts and shares take in part of that weight.", "These states are calculated without spin–orbit coupling, which would split Hf 5d and Te 5p."], "structure": {"cell": {"a": 5.915}, "sites": [["Cu", "3c", 0, 0.5, 0.5], ["Hf", "1b", 0.5, 0.5, 0.5], ["Te", "4e", 0.2333, 0.2333, 0.2333]], "relaxed_in": "r²SCAN+rVV10", "starting_structure": "a calculated one from the Alexandria database"}, "values": {"filled_shells": {"Cu 3d": {"electrons_per_atom": 9.7, "centre_eV": -2.38, "lower_mark_eV": -3.3, "upper_mark_eV": -1.2}, "Hf 5d": {"electrons_per_atom": 3.1, "centre_eV": -2.36, "lower_mark_eV": null, "upper_mark_eV": -0.6}, "Te 5s": {"electrons_per_atom": 1.8, "centre_eV": -10.93, "lower_mark_eV": -11.6, "upper_mark_eV": -6.6}, "Te 5p": {"electrons_per_atom": 4.5, "centre_eV": -2.54, "lower_mark_eV": -4.5, "upper_mark_eV": -0.5}}, "states_at_the_fermi_level_per_eV_per_atom": 0.68, "mean_states_per_eV_per_atom_in_ranges_from_the_fermi_level": {"−1.5 to 0 eV": 1.04, "−0.3 to 0 eV": 1.02, "0 to 0.3 eV": 0.39, "0 to 1.5 eV": 0.084}, "shares_at_the_fermi_level_percent": {"Te 5p": 57, "Cu 3d": 26, "Hf 5d": 12, "Te 5s": 1, "the rest": 4}, "states_at_the_fermi_level_per_eV_per_atom_of_its_element": {"Cu 3d": 0.47, "Hf 5d": 0.64, "Te 5s": 0.008, "Te 5p": 0.78}}, "ground_state": {"method": "r²SCAN+rVV10", "program": "our DFT code", "energy_above_hull_meV_per_atom": 50, "magnetic_order": "none"}, "notes_on_the_results": {"notes": ["Part of Hf 5d lies far down, among the s bands, which pull its lower mark down to −7.4 eV, so that isn't given as a value.", "Within 1.5 eV of the Fermi level the density of states, per eV and atom and averaged over about 0.1 eV, is highest (1.63) at −1.25 eV. Within 1.5 eV of the Fermi level it is lowest (0.000) at +1.15 eV."]}, "run_times": {"this_property": ["Our DFT code, r²SCAN+rVV10 single point with density of states (8 atoms, 6×6×6 k-mesh, 11×11×11 k-mesh for the density of states): 48 s on 4 vCPUs (AMD EPYC)."]}}